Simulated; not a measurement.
{"formula": "LaAuGa3", "space_group": "I-4m2", "property": "optical response and colour of a metal", "method": {"name": "r²SCAN", "program": "dft", "known_error": "In our tests on 21 metals, its reflectance near 633 nm missed the measured one by 4 percentage points in the median, but by 19 to 28 in copper, TiN and AuAl₂, and in an earlier test by 38 in VN."}, "notes": ["The spectrum is that of independent particles, without local fields or spin–orbit coupling. The free electrons' damping isn't calculated, but taken as 0.1 eV. The transitions between bands are smeared by 0.1 eV, and their lifetimes, which would smooth peaks and dips, are left out.", "A reflectance is a flat surface's at normal incidence, and the colour is that of its mirror reflection in daylight. They and ε are means over polarisations. The film is free-standing and has that mean ε, and the sunlight is AM1.5G. The sphere is far smaller than the wavelength, and a value for a range is a mean over photon energy. The dip is the lowest clear local minimum from 390 to 750 nm, and its place is only rough.", "r²SCAN puts the filled d bands of Au too high, so any transitions from them begin too low, in a true metal by some tenths of an eV. r²SCAN misplaces the f levels of La, so the transitions from or to them are unreliable.", "The lowest plasmon is taken as the first energy at which ε₁ rises through zero with an ε₂ under 2, or under 5 if that zero is sharp. The strongest peak of energy loss can lie far higher. Over 8 eV ε₁ often grazes zero, so the plasmon can be many eV wide, and another zero could have counted. Its energy hasn't been tested against measurement."], "structure": {"cell": {"a": 4.342, "c": 10.769}, "sites": [["La", "2a", 0, 0, 0], ["Au", "2c", 0, 0.5, 0.25], ["Ga", "2d", 0, 0.5, 0.75], ["Ga", "4e", 0, 0, 0.3845]], "relaxed_in": "r²SCAN", "starting_structure": "a guess, made by putting other elements into another crystal's structure, and relaxing or resizing it with learned potentials"}, "values": {"unscreened_plasma_energy_of_free_electrons_eV": 4.57, "least_unscreened_plasma_energy_over_polarisations_eV": 3.83, "polarisation_of_plasmon_and_onset": "across c", "lowest_plasmon_eV": 13.47, "interband_onset_eV": null, "reflectance_percent": {"450 nm": 60, "550 nm": 59, "633 nm": 59, "650 nm": 58}, "permittivity_at_633_nm": {"ε1": 3.0, "ε2": 31}, "dip_in_reflectance": {"wavelength_nm": 750, "reflectance_percent": 55}, "interband_ε2": {"0.5 eV": 27, "0.75 eV": 35, "1 eV": 45, "1.25 eV": 32, "1.5 eV": 25, "2 eV": 31, "3 eV": 15, "5 eV": 7.8}, "colour_CIELAB": {"L*": 82, "a*": 1, "b*": 0, "C*": 1}, "sunlight_absorbed_by_an_opaque_piece_percent": 40, "daylight_through_a_10_nm_film_percent": 16, "width_of_hyperbolic_range_eV": 0.0, "absorption_of_a_small_sphere_in_water_um2_per_um3": {"400 to 700 nm": 12, "700 to 1350 nm": 4.6}, "mean_interband_ε2_from_800_to_2500_nm": 34}, "ground_state": {"method": "r²SCAN", "program": "dft", "energy_above_hull_meV_per_atom": 27, "magnetic_order": "none"}, "notes_on_the_results": {"notes": ["The free electrons' plasma energy is 4.57 eV (4.9 across c and 3.8 along c). The plasmon is given for light polarised across c, where the crystal conducts best. That polarisation's ε₁ first rises through zero at 0.71 eV, but with an ε₂ of 38 that is too damped to count as a plasmon. The lowest zero that is sharp, or has little loss, is the plasmon at 13.47 eV.", "Up to 8 eV, the mean ε₂ of the transitions between bands has local peaks of 46 at 1.0 eV and 31 at 2.0 eV. For light polarised across c, the ε₂ of the transitions between bands is already over 1 at 0.3 eV, the lowest energy that is looked at, so no onset is given. A clear window, in which it stays under 1 just above the plasmon, is looked for only where the plasmon lies under 5 eV.", "At 633 nm, by axis, ε is 5.9 + 34i across c and −2.8 + 24i along c.", "The absorption of a small sphere of it in water has no strong, clear peak between 0.5 and 5 eV, but rises to 68 μm² per μm³ by 5 eV. The sphere's plasmon needs ε₁ near −3.5 and a small ε₂.", "From 1.62 eV to 2.04 eV, ε₁ is negative for one polarisation and positive for another, and that is the widest of several such stretches. But to count as hyperbolic it has to be larger in size than ε₂ in both, and no such range is 0.05 eV wide. Within that stretch it comes nearest at 1.98 eV, where ε is 4.4 + 34i across c and −2.9 + 24i along c.", "The remaining notes are on the crystal's structure and ground state.", "The crystal lies 27 meV per atom above another structure of this formula, one built by analogy with a form of PrAuGa₃, in space group I4mm."]}, "run_times": {"this_property": ["r²SCAN single point with independent-particle optics (5 atoms, 576 k-points, 77 bands, k·p interpolation between the k-points): 81 s on 4 vCPUs (Intel Xeon)."]}}